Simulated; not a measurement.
{"formula": "NaBaRhH6", "space_group": "F-43m", "property": "elastic stiffness", "method": {"name": "r²SCAN, from the stresses under strains of about 1% with the atoms relaxed, at 0 K", "program": "dft", "known_error": "In our tests of r²SCAN on semiconductors and insulators without moments, the bulk modulus was typically 6% from the measured one (167 crystals), and the shear modulus 4%, mostly too high (57)."}, "notes": ["The constants are the independent ones, in Voigt's notation.", "The first three moduli are a polycrystal's, as Hill's means of Reuss's and Voigt's bounds, and they give the sound speeds and the Debye temperature. The hydrostatic bulk modulus is a single crystal's, in the limit of zero pressure. The minimum conductivity is Cahill's estimate of what vibrations alone would carry in the same solid fully disordered, at high temperature, and isn't the crystal's.", "An elastically stable crystal can still have unstable vibrations.", "The remaining notes are on the crystal's structure and ground state.", "The gap in r²SCAN is typically 20 to 30% too narrow, by our tests."], "structure": {"cell": {"a": 7.775}, "sites": [["Na", "4a", 0, 0, 0], ["Ba", "4b", 0.5, 0.5, 0.5], ["Rh", "4c", 0.25, 0.25, 0.25], ["H", "24g", 0.0364, 0.25, 0.25]], "relaxed_in": "r²SCAN", "starting_structure": "a calculated one, made by putting other elements into a structure from the Materials Project or the Crystallography Open Database and relaxing it with the learned potential PET-OMat"}, "values": {"bulk_modulus_GPa": 34.7, "shear_modulus_GPa": 15.6, "young_modulus_GPa": 40.7, "poisson_ratio": 0.3, "elastically_stable": true, "elastic_constants_GPa": {"C11": 62.8, "C12": 20.7, "C44": 12.7}, "density_g_per_cm3": 3.81, "hydrostatic_bulk_modulus_GPa": 34.7, "bulk_modulus_bounds_GPa": [34.7, 34.7], "shear_modulus_bounds_GPa": [15.2, 16.0], "universal_anisotropy_index": 0.29, "bulk_over_shear_modulus": 2.23, "young_moduli_along_x_y_z_GPa": [52.5, 52.5, 52.5], "linear_compressibilities_along_x_y_z_per_TPa": [9.6, 9.6, 9.6], "longitudinal_sound_speed_km_per_s": 3.82, "transverse_sound_speed_km_per_s": 2.02, "mean_sound_speed_km_per_s": 2.26, "debye_temperature_K": 286, "minimum_lattice_thermal_conductivity_W_per_m_K": 0.79}, "ground_state": {"method": "r²SCAN", "program": "dft", "energy_above_hull_meV_per_atom": 0, "magnetic_order": "none"}, "run_times": {"this_property": ["r²SCAN relaxation in a fixed cell for the elastic constants, 2 runs (9 atoms, 6×6×6 k-mesh, 4 steps): 4 to 7 s each on 16 vCPUs.", "r²SCAN relaxation in a fixed cell for the elastic constants (9 atoms, 6×6×6 k-mesh, 2 steps): 5 s on 4 vCPUs (Intel Xeon 6975P-C).", "Together these used 3.3 vCPU-minutes."]}}